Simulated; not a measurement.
{"title": "On amorphous GaF₃, one Ga atom takes 2 PMe₃", "sort": "ligand addition", "process": "A model of a step in thermal atomic layer etching. Materials and reagents are varied systematically, so this pair needn't be a known or workable etch.", "surface": "amorphous GaF₃. The reacting atom is one of the top Ga atoms, chosen for its low coordination. It starts with 5 F as neighbours, of which 1 F is terminal.", "notation": "Each energy is that of its equation's right side less the left, so it's negative where energy is released. What isn't in square brackets is a gas. PMe₃ is trimethylphosphine.", "series": [{"series": "On fluorides and fluorinated surfaces, a metal atom takes 2 PMe₃", "what_changes": "the surface", "here": "amorphous GaF₃"}, {"series": "On surfaces of GaF₃, a metal atom takes 2 PMe₃", "what_changes": "the face or the site", "here": "amorphous GaF₃"}, {"series": "On amorphous GaF₃, one Ga atom takes 2 of a neutral base", "what_changes": "the ligand", "here": "PMe₃"}, {"series": "On amorphous GaF₃, one Ga atom takes one PMe₃ after another", "what_changes": "their number", "here": 2}], "method": {"slab": "The slab is the lowest of 16 melts that were quenched within about 25 ps by the learned potential PET-MAD with D3(BJ). Both its sides were relaxed in r²SCAN+rVV10 before its lowest atoms were held. For this record DFT relaxed all but the 37 held atoms of the slab's 96 (Ga₂₄F₇₂), in a periodic cell of 11.80 by 11.80 Å at 90° (1.39 nm²) that is 30 Å high.", "dft": "Plane-wave PAW DFT in our DFT code, with a cutoff of 570 eV (around which the plane waves fade out), the Γ point alone, Gaussian smearing of 0.02 eV and a dipole correction. Each gas is one molecule in a box, at the same cutoff. Structures were converged on r²SCAN+rVV10's own forces, to 0.03 eV/Å unless a doubt says otherwise, by our optimiser, in which a learned potential only chooses the next point. Each energy is then a single point with a search for lower electronic states, magnetic ones included. The values in HSE06-D3(BJ), rev-vdW-DF2, RPBE and ωB97M-V are such single points on r²SCAN+rVV10's structures, and not those methods' own minima or saddles. RPBE has no dispersion term, so can put a state that dispersion binds, as it does a large adsorbed molecule, far too high.", "search": "Each changed surface was searched with the potential PET-MAD-S 1.6, learned from r²SCAN without spin, with D3(BJ) added, in 144 to 672 relaxations from random starts, short hot dynamics, ligands placed anew and hops of anions. Only forms in which every ligand is whole and bonded to the reacting atom, and no other metal atom has moved by over 1.6 Å, were counted. Those counts include a deeper search, from new starts and with more moves of anions, for the surface with 2 PMe₃ on its Ga atom and the surface without its Ga atom and 3 F. The vacancy was also searched without the limit on moves. Molecules' shapes and spins were searched with the learned potential OrbMol-v2. DFT relaxed the lowest one or few of each, and its own lowest is given. A lower form may exist."}, "known_errors": ["This sort of step hasn't been checked against measurements on surfaces.", "A search with twice the effort and another seed led DFT to a form of one of the changed surfaces over 0.1 eV lower in 11 of 46 repeated cases (by up to 1.33 eV). Those repeats were made without any deeper search. On halides, slabs with 1.5 to 2.1 times the atoms changed 12 cases' energies by 0.076 eV on average (2.1% of their mean size), and by at most 0.22. VASP, on the same structures and where it found the same total moments, changed 26 cases' energies by 0.035 eV on average (1.3% of their mean size), and by at most 0.18. A finer k-mesh changed 24 cases' energies by 0.007 eV on average (0.2% of their mean size), and by at most 0.08.", "With two or more ligands on the atom, one search alone can miss a far lower form. ", "Molecules and crystals passed our check of the changes between like cases, against measured or tabulated enthalpies, which include the vibrations that these energies lack. r²SCAN+rVV10's mean errors, with their shares of the enthalpies' mean size, were 0.17 eV (5%) for 19 sublimations of halides, 0.10 eV (9%) for 13 gaseous dimers and adducts, 0.31 eV (33%) for 9 gas reactions that each exchange two to four F for Cl (half of it from InF₃ alone) and 0.33 eV (35%) for 4 reactions that form gaseous acetylacetonates. In the first two groups its values mostly lie above the enthalpies. On r²SCAN+rVV10's structures the four shares were 4, 8, 50 and 52% in HSE06-D3(BJ); 11, 10, 39 and 46% in rev-vdW-DF2; 43, 42, 41 and 53% in RPBE; 4, 5, 35 and 24% in ωB97M-V.", "Energies are electronic ones, extrapolated to no smearing, with no zero-point, thermal or entropy terms and no spin–orbit coupling. They hold for this slab and coverage, and the slab's size wasn't varied for this case.", "These are differences between minima. No barrier was calculated, nor any decomposition of the ligands, and each gas is the one written molecule, though some would condense or form larger ones."], "doubts": ["An amorphous surface has many unlike sites, and this is one site of one small model."], "values": [{"quantity": "energy to take up the last ligand", "definition": "[the surface with 1 PMe₃ on its Ga atom] + PMe₃ → [the surface with 2 PMe₃ on its Ga atom]", "eV": {"r²SCAN+rVV10": -1.87, "HSE06-D3(BJ)": -1.71, "rev-vdW-DF2": -1.63, "RPBE": -0.23, "ωB97M-V": -1.76}, "agreement": "The 4 methods with dispersion agree on the sign, and span 0.24 eV, or 13% of r²SCAN+rVV10's value. RPBE, without dispersion, has the same sign as r²SCAN+rVV10."}, {"quantity": "energy for the atom to leave with its ligands", "definition": "[the surface with 2 PMe₃ on its Ga atom] → [the surface without its Ga atom and 3 F] + GaF₃(PMe₃)₂", "eV": {"r²SCAN+rVV10": 4.26, "HSE06-D3(BJ)": 3.87, "rev-vdW-DF2": 3.53, "RPBE": 1.23, "ωB97M-V": 4.15}, "agreement": "The 4 methods with dispersion agree on the sign, and span 0.73 eV, or 17% of r²SCAN+rVV10's value. RPBE, without dispersion, has the same sign as r²SCAN+rVV10."}, {"quantity": "energy for the atom to leave as its plain halide", "definition": "[the starting surface] → [the surface without its Ga atom and 3 F] + GaF₃", "eV": {"r²SCAN+rVV10": 3.1, "HSE06-D3(BJ)": 2.78, "rev-vdW-DF2": 2.46, "RPBE": 1.69, "ωB97M-V": 2.98}, "agreement": "The 4 methods with dispersion agree on the sign, and span 0.64 eV, or 21% of r²SCAN+rVV10's value. RPBE, without dispersion, has the same sign as r²SCAN+rVV10."}, {"quantity": "energy of the whole removal from this site", "definition": "[the starting surface] + 2 PMe₃ → [the surface without its Ga atom and 3 F] + GaF₃(PMe₃)₂", "eV": {"r²SCAN+rVV10": 0.46, "HSE06-D3(BJ)": 0.27, "rev-vdW-DF2": 0.13, "RPBE": -0.05, "ωB97M-V": 0.6}, "agreement": "The 4 methods with dispersion agree on the sign, and span 0.47 eV, or 102% of r²SCAN+rVV10's value. RPBE, without dispersion, has the opposite sign to r²SCAN+rVV10."}, {"quantity": "energy of the vacancy's healing", "definition": "[the surface without its Ga atom and 3 F] → [the surface without its Ga atom and 3 F, with its other metal atoms free to change sites]", "eV": {"HSE06-D3(BJ)": 0.04, "rev-vdW-DF2": -0.03, "RPBE": 0.35}}], "notes": ["In the search for the surface with 1 PMe₃ on its Ga atom, the learned potential met a form 0.12 eV below its own lowest, in which a ligand was no longer bonded to the reacting atom, and which DFT didn't calculate. That form was passed over, so the state may be metastable.", "The energies of leaving and removal are to the vacancy at the atom's own site. Adding the energy of healing gives them once its neighbours have moved."], "states": {"about": "All of these are r²SCAN+rVV10's, unless a key names another method. An atom's number is its place in the cell, and a bonded neighbour is any atom within about 1.3 times the sum of the covalent radii. A slab's gap and edges are those of the whole thin slab at its k-points, surface states and underside included, so they aren't the material's own. Where a molecule has no bound empty level, its LUMO is a state of its box. The dipole is the whole cell's, and is positive where its positive end is on top. Numbers differ from state to state. Positions are those of the reacting atom, its ligands and their bonded neighbours, or of the atoms around a vacancy, with the vacuum along +z.", "each": [{"state": "the starting surface", "formula": "Ga₂₄F₇₂", "bonded_neighbours_Å": {"Ga78": "F61 1.71, F7 1.83, F3 1.85, F26 1.97, F21 2.09"}, "bonds_that_tie_it_to_the_surface_Å": {"Ga78": [1.83, 1.85, 1.97, 2.09]}, "bader_charges_e": {"Ga78": 2.18}, "gap_eV": {"r²SCAN+rVV10": 4.3, "HSE06-D3(BJ)": 5.83}, "band_edges_from_the_vacuum_eV": {"r²SCAN+rVV10": {"highest_filled": -9.67, "lowest_empty": -5.37}, "HSE06-D3(BJ)": {"highest_filled": -10.86, "lowest_empty": -5.03}}, "dipole_e_Å": -0.21, "positions_Å": "F3 10.85 13.20 14.42; F7 8.50 12.63 12.60; F21 9.53 10.95 14.22; F26 8.63 14.87 13.99; F61 8.07 12.76 15.72; Ga78 9.02 12.97 14.32"}, {"state": "the surface with 1 PMe₃ on its Ga atom", "formula": "Ga₂₄PC₃H₉F₇₂", "other_starts_relaxed_by_dft_lie_higher_by_eV": [0.0, 0.0, 0.0], "bonded_neighbours_Å": {"Ga78": "F61 1.77, F7 1.85, F21 1.97, F3 2.10, P97 2.33"}, "bonds_that_tie_it_to_the_surface_Å": {"Ga78": [1.85, 1.97, 2.1]}, "ligands'_bonds_to_metal_atoms_Å": ["PMe₃: P97–Ga78 2.33"], "rise_from_its_starting_place_Å": 0.24, "bader_charges_e": {"Ga78": 1.89, "P97": 1.88, "sum over the ligands": 0.51}, "gap_eV": {"r²SCAN+rVV10": 3.96, "HSE06-D3(BJ)": 4.98}, "dipole_e_Å": 1.21}, {"state": "the surface with 2 PMe₃ on its Ga atom", "formula": "Ga₂₄P₂C₆H₁₈F₇₂", "other_starts_relaxed_by_dft_lie_higher_by_eV": [0.0, 0.0, 0.0], "bonded_neighbours_Å": {"Ga78": "F7 1.83, F61 1.96, F3 2.12, P97 2.36, P110 2.44"}, "bonds_that_tie_it_to_the_surface_Å": {"Ga78": [1.83, 1.96, 2.12]}, "ligands'_bonds_to_metal_atoms_Å": ["PMe₃: P97–Ga78 2.36", "PMe₃: P110–Ga78 2.44"], "rise_from_its_starting_place_Å": 0.24, "bader_charges_e": {"Ga78": 1.62, "P97": 1.87, "P110": 1.77, "sum over the ligands": 0.97}, "gap_eV": {"r²SCAN+rVV10": 4.2, "HSE06-D3(BJ)": 5.11}, "band_edges_from_the_vacuum_eV": {"r²SCAN+rVV10": {"highest_filled": -6.72, "lowest_empty": -2.52}, "HSE06-D3(BJ)": {"highest_filled": -7.26, "lowest_empty": -2.15}}, "dipole_e_Å": 1.93, "positions_Å": "F3 11.02 12.62 14.29; F7 8.51 12.77 12.80; F61 9.47 10.66 14.29; Ga78 8.93 12.51 14.56; P97 9.74 13.97 16.24; C98 10.95 15.19 15.73; C99 10.58 12.89 17.44; C100 8.44 14.83 17.14; H101 11.85 14.70 15.35; H102 11.20 15.81 16.59; H103 10.52 15.83 14.96; H104 11.38 12.36 16.94; H105 9.89 12.18 17.88; H106 11.00 13.51 18.24; H107 7.69 14.13 17.52; H108 8.88 15.37 17.98; H109 7.97 15.53 16.45; P110 6.92 11.39 15.38; C111 7.22 10.91 17.11; C112 6.67 9.81 14.55; C113 5.38 12.33 15.42; H114 7.32 11.78 17.75; H115 8.12 10.30 17.17; H116 6.37 10.31 17.46; H117 7.46 9.13 14.85; H118 5.69 9.40 14.83; H119 6.70 9.93 13.47; H120 5.48 13.14 16.14; H121 5.18 12.77 14.45; H122 4.55 11.68 15.70"}, {"state": "PMe₃", "formula": "PC₃H₉", "bader_charges_e": {"P1": 1.6}}, {"state": "the surface without its Ga atom and 3 F", "formula": "Ga₂₃F₆₉", "other_starts_relaxed_by_dft_lie_higher_by_eV": [0.23, 0.3, 0.41, 0.44], "bonded_neighbours_Å": {"F7": "Ga89 1.86, Ga78 1.90", "Ga89": "F20 1.72, F7 1.86, F27 1.88, F69 1.89, F19 1.99", "F20": "Ga89 1.72", "Ga85": "F19 1.84, F14 1.89, F2 1.89, F27 1.91, F42 1.91, F36 1.92", "F58": "Ga88 1.86, Ga91 2.01", "Ga88": "F58 1.86, F56 1.89, F51 1.90, F52 1.90, F45 1.91, F43 1.96", "Ga92": "F10 1.86, F34 1.87, F14 1.88, F21 1.88, F68 1.89, F35 1.91", "Ga91": "F3 1.72, F35 1.82, F56 1.90, F9 1.92, F58 2.01"}, "gap_eV": {"r²SCAN+rVV10": 4.92, "HSE06-D3(BJ)": 6.46}, "dipole_e_Å": 0.08, "positions_Å": "F7 -3.28 12.75 12.70; F20 -2.81 10.22 14.37; F58 -3.28 16.38 13.69; Ga85 0.28 12.53 12.82; Ga88 -4.76 16.15 12.58; Ga89 -2.33 11.18 13.03; Ga91 -2.24 17.69 12.59; Ga92 -0.26 15.35 10.89"}, {"state": "GaF₃(PMe₃)₂", "formula": "GaP₂C₆H₁₈F₃", "bonded_neighbours_Å": {"Ga1": "F4 1.82, F2 1.82, F3 1.82, P18 2.43, P5 2.43"}, "bader_charges_e": {"Ga1": 1.85, "F2": -0.78, "F3": -0.78, "F4": -0.78, "P5": 1.78, "P18": 1.78}, "homo_lumo_gap_eV": {"r²SCAN+rVV10": 5.82, "HSE06-D3(BJ)": 6.13}, "positions_Å": "Ga1 9.04 11.03 8.85; F2 8.88 10.65 7.08; F3 7.56 11.47 9.82; F4 10.67 10.96 9.66; P5 9.37 13.38 8.32; C6 9.60 14.42 9.79; C7 10.82 13.70 7.28; C8 7.97 14.10 7.43; H9 10.47 14.07 10.34; H10 8.72 14.32 10.43; H11 9.73 15.47 9.52; H12 10.94 14.76 7.06; H13 11.71 13.34 7.80; H14 10.72 13.14 6.35; H15 7.83 13.55 6.50; H16 8.14 15.16 7.20; H17 7.08 13.99 8.03; P18 8.68 8.69 9.39; C19 8.72 8.34 11.17; C20 7.08 8.05 8.82; C21 9.91 7.57 8.66; H22 7.95 8.94 11.66; H23 8.56 7.28 11.38; H24 9.69 8.65 11.56; H25 7.02 8.18 7.74; H26 6.29 8.65 9.28; H27 6.94 7.00 9.08; H28 9.73 6.53 8.91; H29 9.89 7.70 7.57; H30 10.90 7.87 9.01"}, {"state": "GaF₃", "formula": "GaF₃", "bonded_neighbours_Å": {"Ga1": "F4 1.72, F2 1.72, F3 1.72"}, "bader_charges_e": {"Ga1": 2.07, "F4": -0.69}}, {"state": "the surface without its Ga atom and 3 F, with its other metal atoms free to change sites", "formula": "Ga₂₃F₆₉", "other_starts_relaxed_by_dft_lie_higher_by_eV": [0.0, 0.36, 0.37, 0.51], "bonded_neighbours_Å": {"F3": "Ga85 1.89, Ga89 1.92", "F7": "Ga89 1.87, Ga78 1.89", "Ga89": "F20 1.72, F7 1.87, F36 1.90, F3 1.92, F69 1.92", "F20": "Ga89 1.72", "F58": "Ga88 1.88, Ga91 1.97", "Ga88": "F58 1.88, F51 1.88, F56 1.90, F45 1.91, F52 1.92, F43 1.93", "Ga79": "F36 1.85, F32 1.90, F48 1.90, F33 1.91, F19 1.94, F27 2.00", "Ga92": "F34 1.86, F10 1.87, F21 1.87, F14 1.88, F68 1.88, F35 1.92"}, "gap_eV": {"r²SCAN+rVV10": 4.79, "HSE06-D3(BJ)": 6.33}, "dipole_e_Å": 0.28}]}, "run_times": ["r²SCAN+rVV10 relaxation in our DFT code, with the learned potential PET-MAD choosing the steps, 19 runs (92 to 122 atoms): 38 to 183 s each on 16 vCPUs (AMD EPYC, Intel Xeon).", "r²SCAN+rVV10 single point in our DFT code, with a search for lower electronic states, 19 runs (92 to 122 atoms): 47 to 306 s each on 16 vCPUs (AMD EPYC, AMD EPYC 9755, Intel Xeon).", "search for low forms with the learned potential PET-MAD and D3(BJ), 8 runs (92 to 122 atoms): 1,035 to 5,409 s each on 16 vCPUs (AMD EPYC, Intel Xeon).", "rev-vdW-DF2 single point in our DFT code, with a search for lower electronic states, 5 runs (92 to 122 atoms): 33 to 86 s each on 16 vCPUs (AMD EPYC, AMD EPYC 9755, Intel Xeon).", "RPBE single point in our DFT code, with a search for lower electronic states, 5 runs (92 to 122 atoms): 45 to 85 s each on 16 vCPUs (AMD EPYC, Intel Xeon, Intel Xeon 6975P-C).", "HSE06-D3(BJ) single point in our DFT code, with a search for lower electronic states, 4 runs (92 to 122 atoms): 14 to 22 s each on one H100.", "ωB97M-V single point in our DFT code, with a search for lower electronic states, 4 runs (92 to 122 atoms): 26 to 51 s each on one H100.", "HSE06-D3(BJ) single point in our DFT code, with a search for lower electronic states (109 atoms): 497 s on 16 vCPUs (Intel Xeon).", "ωB97M-V single point in our DFT code, with a search for lower electronic states (109 atoms): 1,117 s on 16 vCPUs (Intel Xeon).", "search for a molecule's low forms with the learned potential OrbMol-v2, 3 runs (4 to 30 atoms): 16 to 65 s each on 8 vCPUs (AMD EPYC, Intel Xeon).", "r²SCAN+rVV10 relaxation of a molecule in our DFT code, with the learned potential OrbMol-v2 choosing the steps, 3 runs (4 to 30 atoms): 16 to 55 s each on 16 vCPUs (AMD EPYC).", "r²SCAN+rVV10 single point of a molecule in our DFT code, with a search for lower electronic states, 2 runs (4 to 13 atoms): 29 to 38 s each on 8 vCPUs (AMD EPYC).", "rev-vdW-DF2 single point of a molecule in our DFT code, with a search for lower electronic states, 2 runs (4 to 13 atoms): 20 to 22 s each on 8 vCPUs (AMD EPYC).", "RPBE single point of a molecule in our DFT code, with a search for lower electronic states, 2 runs (4 to 13 atoms): 10 to 13 s each on 8 vCPUs (AMD EPYC).", "HSE06-D3(BJ) single point of a molecule in our DFT code, with a search for lower electronic states, 2 runs (4 to 13 atoms): 23 to 32 s each on 8 vCPUs (AMD EPYC).", "ωB97M-V single point of a molecule in our DFT code, with a search for lower electronic states, 2 runs (4 to 13 atoms): 61 to 83 s each on 8 vCPUs (AMD EPYC).", "r²SCAN+rVV10 single point of a molecule in our DFT code, with a search for lower electronic states (30 atoms): 58 s on 16 vCPUs (AMD EPYC).", "rev-vdW-DF2 single point of a molecule in our DFT code, with a search for lower electronic states (30 atoms): 36 s on 16 vCPUs (AMD EPYC).", "RPBE single point of a molecule in our DFT code, with a search for lower electronic states (30 atoms): 63 s on 16 vCPUs (Intel Xeon).", "HSE06-D3(BJ) single point of a molecule in our DFT code, with a search for lower electronic states (30 atoms): 116 s on 16 vCPUs (AMD EPYC).", "ωB97M-V single point of a molecule in our DFT code, with a search for lower electronic states (30 atoms): 186 s on 16 vCPUs (AMD EPYC)."]}